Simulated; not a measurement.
{"formula": "Ga4SnSb2Te", "space_group": "I-42m", "property": "piezoelectric response", "method": {"name": "r²SCAN+rVV10, from the Berry phases and stresses of strained cells, the Born charges and the vibrations at Γ, at 0 K, with the response to a field in r²SCAN", "program": "dft", "known_error": "In our tests of r²SCAN on three crystals like wurtzite, d₃₃ was 2 to 20% from the measured one, and a soft crystal's coefficients, or those whose electrons' and atoms' parts largely cancel, can be much further off."}, "notes": ["The coefficients are the independent ones of one domain, in Voigt's notation, with x along a and y in the plane of a and b. e is for a held strain, and d for a free crystal.", "The remaining notes are on the crystal's structure and ground state.", "The ground state's two gaps alone don't show whether spin–orbit coupling has inverted the bands.", "Without spin–orbit coupling, a narrow gap in r²SCAN+rVV10 of a compound of Sb, Te, Hg or Tl can be too wide as well as too narrow.", "With spin–orbit coupling a gap in r²SCAN+rVV10 is usually too narrow, unless the bands are inverted, so it needn't be nearer the real one than the gap without."], "caution": "Some of these results are doubtful; see the notes after them.", "values": {"largest_longitudinal_e_C_per_m2": 0.34, "largest_longitudinal_d_pC_per_N": 4.4, "largest_shear_d_pC_per_N": 7.7, "size_of_hydrostatic_d_pC_per_N": 0.0, "largest_longitudinal_g_mV_m_per_N": 28.0, "largest_thickness_coupling_k2_percent": 0.7, "largest_shear_thickness_coupling_k2_percent": 1.5, "largest_clamped_film_e31f_C_per_m2": 0.3, "largest_harvesting_figure_GPa": 0.6, "e_C_per_m2": {"e14": 0.3, "e36": 0.29}, "d_pC_per_N": {"d14": 7.7, "d36": 7.3}, "elastic_constants_GPa": {"C11": 79.2, "C12": 38.2, "C13": 36.5, "C33": 79.6, "C44": 38.5, "C66": 40.0}}, "structure": {"cell": {"a": 6.131, "c": 12.32}, "sites": [["Ga", "8i", 0.2408, 0.2408, 0.1265], ["Sn", "2a", 0, 0, 0], ["Sb", "4d", 0, 0.5, 0.25], ["Te", "2b", 0, 0, 0.5]], "relaxed_in": "r²SCAN+rVV10", "starting_structure": "a calculated one from the Alexandria database"}, "ground_state": {"method": "r²SCAN+rVV10", "program": "dft", "energy_above_hull_meV_per_atom": 21, "magnetic_order": "none"}, "notes_on_the_results": {"notes": ["The longitudinal e is largest in size along (x, y, z) = (0.58, 0.58, 0.58), at +0.34 C/m². Of that, +0.81 comes from the electrons with the atoms held, and −0.47 from the atoms' shifts.", "A plate's most nearly longitudinal thickness vibration has a coupling k² of up to 0.7%, with the plate's normal along (x, y, z) = (0.58, 0.58, 0.58). Along it, the static permittivity with the cell held is 17.4, and the stiffness against stretching is 103 GPa. A shear thickness vibration's k² is up to 1.5%, with the normal along the lattice's [110]. Its motion is along (x, y, z) = (0.00, 0.00, 1.00), with an e of 0.30 C/m² in size and a stiffness at zero field of 38.5 GPa. The static permittivity along that normal is 17.3.", "In a film that its substrate holds in the plane, the transverse coefficient e₃₁,f, which is the charge on its faces for a stretch in the plane, is up to 0.30 C/m² in size, with the film's normal along a. With that normal, e₃₁,f is −0.30 C/m² for a stretch along (x, y, z) = (0.00, 0.71, −0.71), against +0.30 for one across that. Of the −0.30, −0.71 comes from the electrons with the atoms held, and +0.41 from the atoms' shifts. The harvesting figure e₃₁,f²/ε is up to 0.6 GPa, with the normal along a, where the film's relative permittivity is 17.3.", "In size, the largest longitudinal d is 4.4 pC/N, along (x, y, z) = (0.58, 0.58, 0.58). The largest voltage coefficient g of a plate with electrodes on its faces, which is d over the free crystal's permittivity, both along its normal, is 28.0 mV m/N, along (x, y, z) = (0.58, 0.58, 0.57). The largest shear coefficient of any cut is 7.7 pC/N in size, with the field along a, and the shear in the plane normal to the field. The crystal isn't polar, so an equal pressure on all sides gives no polarisation.", "Spin–orbit coupling may invert the bands, and these values, which leave it out, could then be far off."]}, "run_times": {"this_property": ["r²SCAN+rVV10 finite-difference Γ-point phonons with their ground state (8 atoms, 200 k-points): 2.5 min on 16 vCPUs (AMD EPYC).", "r²SCAN DFPT permittivity and Born charges with their ground state (8 atoms, 200 k-points, further k-points of its own for the field's response): 2.6 min on 16 vCPUs (Intel Xeon).", "r²SCAN+rVV10 single point with Berry-phase polarisation (8 atoms, 8×8×8 k-mesh): 1.8 min on 4 vCPUs (AMD EPYC).", "r²SCAN+rVV10 single point with Berry-phase polarisation, 4 runs (8 atoms, 8×8×8 k-mesh): 51 to 96 s each on 16 vCPUs (AMD EPYC), summing to 4.5 min.", "Together these used 2.7 vCPU-hours."]}}